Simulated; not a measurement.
{"material": "amorphous Al₀.₈Hf₀.₂O₀.₉₇N₀.₄₂ on GaN", "family": "amorphous insulators on GaN and silicon carbide", "design": {"channel": "GaN", "host": "Al", "guest": "Hf", "share": 0.2, "nitrogen": 0.3}, "what": "one periodic stack of amorphous Al₀.₈Hf₀.₂O₀.₉₇N₀.₄₂ and GaN(0001), with two interfaces", "formula": "Al43Ga120Hf11H18N145O58", "method": "Quenched from the melt with the learned potential PET-MAD, and partly relaxed in r²SCAN with the channel's inner planes held. The barriers use this stack's line-up, HSE06 edges for the channel, and dielectric-dependent PBE0 edges for the vibrating glass. The channel is two mirrored halves, whose backs are capped with hydrogen and face each other across a gap.", "check_against_measurements": {"summary": "Barriers for holes were compared with 18 photoemission values from three groups, mostly of simple oxides on GaN. A change of insulator within one group's values was 0.63 eV off, against 1.03 eV for predicting no change, but among the metal oxides alone it was hardly better than predicting no change. Barriers for electrons failed the same check (1.6 eV off, no better than no change), and oxynitrides, the interface's own dipole and the other properties are unchecked.", "properties": {"barrier for holes": {"bar": "missed, with an error in a change of 0.63 eV, where 0.5 was allowed and predicting no change gives 1.03", "least_change_taken_as_resolved": "0.65 eV"}}, "failed": {"barrier for electrons": "an error in a change of 1.63 eV, against a bar of 0.50 and 1.60 for predicting no change"}}, "known_limit": "Against 12 measured cases on GaN and SiC, ten of this method's conduction edges were within about 0.8 eV, as often high as low. MgO's was about 3 eV too low, and that of an oxide of Al and Ti 1.5 eV too high. So a change in the barrier for electrons between insulators was no better than predicting none.", "caveats": ["By our own rule, a cell is partly crystallised if its cations' strongest Bragg peak is over half a perfect crystal's. Glassy ones have 0.15 to 0.4 of it, and some lie between.", "The hybrid's gaps of these glasses can miss those of real films by about 2 eV either way. Silica's is 9.9 eV against a measured 8.9 (Afanas'ev and Stesmans, 2000), and MgO's barriers on GaN are 2.3 eV for holes and 0.1 for electrons, against a measured 1.2 and 2.8 (Supardan and colleagues, 2019)."], "against_photoemission": "This very pair wasn't compared. In the check's Al₂O₃ on GaN, the insulator's conduction edge over the channel's valence edge is 0.13 eV above the median of 3 series of measurements (whose values span 0.8 eV), and the barrier for holes is within 0.1 eV of the median of 2 series of measurements (whose values span 0.8 eV). Nitrogen moves the valence edge, and this design may miss by another amount.", "quench_ps": 13.8, "partly_crystallised": false, "strongest_bragg_peak_of_the_cations": 0.274, "barriers_ev": {"electrons": 1.653, "holes": 0.319}, "r2scan_gap_at_one_k_point_ev": 1.411, "largest_force_left_ev_angstrom": 0.072, "structure_from_learned_potential": {"lattice_angstrom": [[9.567, 5.524, 0.0], [-9.567, 5.524, 0.0], [0.0, 0.0, 45.987]], "sites_fractional": [["Ga", 0.0009, 0.4997, 0.6072], ["Ga", 0.1692, 0.841, 0.6101], ["Ga", 0.996, 0.997, 0.6095], ["Ga", 0.1644, 0.3352, 0.6091], ["Ga", 0.3375, 0.6712, 0.6028], ["Ga", 0.3335, 0.1704, 0.6118], ["Ga", 0.504, 0.499, 0.6105], ["Ga", 0.6661, 0.8278, 0.6116], ["Ga", 0.5001, 0.0007, 0.6104], ["Ga", 0.6666, 0.3316, 0.6112], ["Ga", 0.8334, 0.6662, 0.6129], ["Ga", 0.8264, 0.1611, 0.61], ["N", 0.1696, 0.672, 0.5962], ["N", 0.3342, 0.0044, 0.5958], ["N", 0.1649, 0.1674, 0.5968], ["N", 0.3358, 0.5013, 0.597], ["N", 0.5041, 0.8355, 0.5951], ["N", 0.5001, 0.333, 0.5961], ["N", 0.6688, 0.6641, 0.5963], ["N", 0.8302, 0.9965, 0.5963], ["N", 0.6644, 0.1666, 0.5955], ["N", 0.833, 0.5015, 0.5964], ["N", 0.9978, 0.8307, 0.5967], ["N", 0.9964, 0.3294, 0.5957], ["Ga", 0.1659, 0.668, 0.5526], ["Ga", 0.3341, 0.0013, 0.5539], ["Ga", 0.1669, 0.1659, 0.554], ["Ga", 0.3342, 0.4986, 0.5529], ["Ga", 0.503, 0.836, 0.5527], ["Ga", 0.5002, 0.3326, 0.554], ["Ga", 0.6677, 0.6666, 0.5541], ["Ga", 0.8328, 0.9996, 0.5539], ["Ga", 0.6663, 0.1672, 0.5536], ["Ga", 0.8317, 0.5003, 0.5539], ["Ga", 0.9988, 0.8322, 0.554], ["Ga", 0.9987, 0.3317, 0.5533], ["N", 0.0, 0.5, 0.5397], ["N", 0.1667, 0.8333, 0.5397], ["N", 0.0, 0.0, 0.5397], ["N", 0.1667, 0.3333, 0.5397], ["N", 0.3333, 0.6667, 0.5397], ["N", 0.3333, 0.1667, 0.5397], ["N", 0.5, 0.5, 0.5397], ["N", 0.6667, 0.8333, 0.5397], ["N", 0.5, 0.0, 0.5397], ["N", 0.6667, 0.3333, 0.5397], ["N", 0.8333, 0.6667, 0.5397], ["N", 0.8333, 0.1667, 0.5397], ["Ga", 0.0, 0.5, 0.4972], ["Ga", 0.1667, 0.8333, 0.4972], ["Ga", 0.0, 0.0, 0.4972], ["Ga", 0.1667, 0.3333, 0.4972], ["Ga", 0.3333, 0.6667, 0.4972], ["Ga", 0.3333, 0.1667, 0.4972], ["Ga", 0.5, 0.5, 0.4972], ["Ga", 0.6667, 0.8333, 0.4972], ["Ga", 0.5, 0.0, 0.4972], ["Ga", 0.6667, 0.3333, 0.4972], ["Ga", 0.8333, 0.6667, 0.4972], ["Ga", 0.8333, 0.1667, 0.4972], ["N", 0.1667, 0.6667, 0.4833], ["N", 0.3333, 1.0, 0.4833], ["N", 0.1667, 0.1667, 0.4833], ["N", 0.3333, 0.5, 0.4833], ["N", 0.5, 0.8333, 0.4833], ["N", 0.5, 0.3333, 0.4833], ["N", 0.6667, 0.6667, 0.4833], ["N", 0.8333, 1.0, 0.4833], ["N", 0.6667, 0.1667, 0.4833], ["N", 0.8333, 0.5, 0.4833], ["N", 0.0, 0.8333, 0.4833], ["N", 1.0, 0.3333, 0.4833], ["Ga", 0.1667, 0.6667, 0.4407], ["Ga", 0.3333, 1.0, 0.4407], ["Ga", 0.1667, 0.1667, 0.4407], ["Ga", 0.3333, 0.5, 0.4407], ["Ga", 0.5, 0.8333, 0.4407], ["Ga", 0.5, 0.3333, 0.4407], ["Ga", 0.6667, 0.6667, 0.4407], ["Ga", 0.8333, 1.0, 0.4407], ["Ga", 0.6667, 0.1667, 0.4407], ["Ga", 0.8333, 0.5, 0.4407], ["Ga", 0.0, 0.8333, 0.4407], ["Ga", 1.0, 0.3333, 0.4407], ["N", 0.0, 0.5, 0.4268], ["N", 0.1667, 0.8333, 0.4268], ["N", 0.0, 0.0, 0.4268], ["N", 0.1667, 0.3333, 0.4268], ["N", 0.3333, 0.6667, 0.4268], ["N", 0.3333, 0.1667, 0.4268], ["N", 0.5, 0.5, 0.4268], ["N", 0.6667, 0.8333, 0.4268], ["N", 0.5, 0.0, 0.4268], ["N", 0.6667, 0.3333, 0.4268], ["N", 0.8333, 0.6667, 0.4268], ["N", 0.8333, 0.1667, 0.4268], ["Ga", 0.0, 0.5, 0.3842], ["Ga", 0.1667, 0.8333, 0.3842], ["Ga", 0.0, 0.0, 0.3842], ["Ga", 0.1667, 0.3333, 0.3842], ["Ga", 0.3333, 0.6667, 0.3842], ["Ga", 0.3333, 0.1667, 0.3842], ["Ga", 0.5, 0.5, 0.3842], ["Ga", 0.6667, 0.8333, 0.3842], ["Ga", 0.5, 0.0, 0.3842], ["Ga", 0.6667, 0.3333, 0.3842], ["Ga", 0.8333, 0.6667, 0.3842], ["Ga", 0.8333, 0.1667, 0.3842], ["N", 0.1667, 0.6667, 0.3703], ["N", 0.3333, 1.0, 0.3703], ["N", 0.1667, 0.1667, 0.3703], ["N", 0.3333, 0.5, 0.3703], ["N", 0.5, 0.8333, 0.3703], ["N", 0.5, 0.3333, 0.3703], ["N", 0.6667, 0.6667, 0.3703], ["N", 0.8333, 1.0, 0.3703], ["N", 0.6667, 0.1667, 0.3703], ["N", 0.8333, 0.5, 0.3703], ["N", 0.0, 0.8333, 0.3703], ["N", 1.0, 0.3333, 0.3703], ["H", 0.3333, 1.0, 0.3481], ["H", 0.1667, 0.1667, 0.3481], ["H", 0.3333, 0.5, 0.3481], ["H", 0.5, 0.8333, 0.3481], ["H", 0.6667, 0.6667, 0.3481], ["H", 0.6667, 0.1667, 0.3481], ["H", 0.8333, 0.5, 0.3481], ["H", 0.0, 0.8333, 0.3481], ["H", 1.0, 0.3333, 0.3481], ["Ga", 0.0036, 0.5009, 0.0011], ["Ga", 0.1698, 0.8306, 0.0], ["Ga", 0.0045, 0.0023, 0.0018], ["Ga", 0.1728, 0.3357, 0.997], ["Ga", 0.3359, 0.6648, 0.001], ["Ga", 0.3408, 0.1709, 0.9962], ["Ga", 0.5094, 0.5058, 0.0004], ["Ga", 0.6699, 0.8363, 0.0002], ["Ga", 0.499, 0.998, 0.9986], ["Ga", 0.6729, 0.3366, 0.0015], ["Ga", 0.8414, 0.6694, 0.0022], ["Ga", 0.8385, 0.1737, 0.0006], ["N", 0.1724, 0.6679, 0.0146], ["N", 0.3356, 0.002, 0.0124], ["N", 0.1736, 0.1688, 0.0128], ["N", 0.3401, 0.501, 0.0136], ["N", 0.5024, 0.8348, 0.0136], ["N", 0.504, 0.3355, 0.0134], ["N", 0.6733, 0.6726, 0.0146], ["N", 0.8361, 0.0042, 0.0135], ["N", 0.6665, 0.1646, 0.0131], ["N", 0.8352, 0.5016, 0.0156], ["N", 0.0076, 0.8373, 0.0148], ["N", 0.0062, 0.3333, 0.0143], ["Ga", 0.1674, 0.6669, 0.0568], ["Ga", 0.3336, 0.0009, 0.0556], ["Ga", 0.1688, 0.1681, 0.0556], ["Ga", 0.3337, 0.4995, 0.0562], ["Ga", 0.5002, 0.8337, 0.0563], ["Ga", 0.4998, 0.3331, 0.0561], ["Ga", 0.6671, 0.6672, 0.0568], ["Ga", 0.8336, 0.0006, 0.0565], ["Ga", 0.6663, 0.1659, 0.0563], ["Ga", 0.8336, 0.5001, 0.0573], ["Ga", 0.0014, 0.834, 0.057], ["Ga", 0.0016, 0.3333, 0.0564], ["N", 0.0, 0.5, 0.0704], ["N", 0.1667, 0.8333, 0.0704], ["N", 0.0, 0.0, 0.0704], ["N", 0.1667, 0.3333, 0.0704], ["N", 0.3333, 0.6667, 0.0704], ["N", 0.3333, 0.1667, 0.0704], ["N", 0.5, 0.5, 0.0704], ["N", 0.6667, 0.8333, 0.0704], ["N", 0.5, 0.0, 0.0704], ["N", 0.6667, 0.3333, 0.0704], ["N", 0.8333, 0.6667, 0.0704], ["N", 0.8333, 0.1667, 0.0704], ["Ga", 0.0, 0.5, 0.113], ["Ga", 0.1667, 0.8333, 0.113], ["Ga", 0.0, 0.0, 0.113], ["Ga", 0.1667, 0.3333, 0.113], ["Ga", 0.3333, 0.6667, 0.113], ["Ga", 0.3333, 0.1667, 0.113], ["Ga", 0.5, 0.5, 0.113], ["Ga", 0.6667, 0.8333, 0.113], ["Ga", 0.5, 0.0, 0.113], ["Ga", 0.6667, 0.3333, 0.113], ["Ga", 0.8333, 0.6667, 0.113], ["Ga", 0.8333, 0.1667, 0.113], ["N", 0.1667, 0.6667, 0.1269], ["N", 0.3333, 1.0, 0.1269], ["N", 0.1667, 0.1667, 0.1269], ["N", 0.3333, 0.5, 0.1269], ["N", 0.5, 0.8333, 0.1269], ["N", 0.5, 0.3333, 0.1269], ["N", 0.6667, 0.6667, 0.1269], ["N", 0.8333, 1.0, 0.1269], ["N", 0.6667, 0.1667, 0.1269], ["N", 0.8333, 0.5, 0.1269], ["N", 0.0, 0.8333, 0.1269], ["N", 1.0, 0.3333, 0.1269], ["Ga", 0.1667, 0.6667, 0.1694], ["Ga", 0.3333, 1.0, 0.1694], ["Ga", 0.1667, 0.1667, 0.1694], ["Ga", 0.3333, 0.5, 0.1694], ["Ga", 0.5, 0.8333, 0.1694], ["Ga", 0.5, 0.3333, 0.1694], ["Ga", 0.6667, 0.6667, 0.1694], ["Ga", 0.8333, 1.0, 0.1694], ["Ga", 0.6667, 0.1667, 0.1694], ["Ga", 0.8333, 0.5, 0.1694], ["Ga", 0.0, 0.8333, 0.1694], ["Ga", 1.0, 0.3333, 0.1694], ["N", 0.0, 0.5, 0.1833], ["N", 0.1667, 0.8333, 0.1833], ["N", 0.0, 0.0, 0.1833], ["N", 0.1667, 0.3333, 0.1833], ["N", 0.3333, 0.6667, 0.1833], ["N", 0.3333, 0.1667, 0.1833], ["N", 0.5, 0.5, 0.1833], ["N", 0.6667, 0.8333, 0.1833], ["N", 0.5, 0.0, 0.1833], ["N", 0.6667, 0.3333, 0.1833], ["N", 0.8333, 0.6667, 0.1833], ["N", 0.8333, 0.1667, 0.1833], ["Ga", 0.0, 0.5, 0.2259], ["Ga", 0.1667, 0.8333, 0.2259], ["Ga", 0.0, 0.0, 0.2259], ["Ga", 0.1667, 0.3333, 0.2259], ["Ga", 0.3333, 0.6667, 0.2259], ["Ga", 0.3333, 0.1667, 0.2259], ["Ga", 0.5, 0.5, 0.2259], ["Ga", 0.6667, 0.8333, 0.2259], ["Ga", 0.5, 0.0, 0.2259], ["Ga", 0.6667, 0.3333, 0.2259], ["Ga", 0.8333, 0.6667, 0.2259], ["Ga", 0.8333, 0.1667, 0.2259], ["N", 0.1667, 0.6667, 0.2398], ["N", 0.3333, 1.0, 0.2398], ["N", 0.1667, 0.1667, 0.2398], ["N", 0.3333, 0.5, 0.2398], ["N", 0.5, 0.8333, 0.2398], ["N", 0.5, 0.3333, 0.2398], ["N", 0.6667, 0.6667, 0.2398], ["N", 0.8333, 1.0, 0.2398], ["N", 0.6667, 0.1667, 0.2398], ["N", 0.8333, 0.5, 0.2398], ["N", 0.0, 0.8333, 0.2398], ["N", 1.0, 0.3333, 0.2398], ["H", 0.3333, 1.0, 0.262], ["H", 0.1667, 0.1667, 0.262], ["H", 0.3333, 0.5, 0.262], ["H", 0.5, 0.8333, 0.262], ["H", 0.6667, 0.6667, 0.262], ["H", 0.6667, 0.1667, 0.262], ["H", 0.8333, 0.5, 0.262], ["H", 0.0, 0.8333, 0.262], ["H", 1.0, 0.3333, 0.262], ["Al", 0.7745, 0.2433, 0.8809], ["Al", 0.4341, 0.646, 0.7158], ["O", 0.4697, 0.7286, 0.8517], ["O", 0.9506, 0.9629, 0.7685], ["O", 0.7772, 0.9452, 0.722], ["Hf", 0.3458, 0.9938, 0.9278], ["Al", 0.548, 0.0239, 0.8081], ["Al", 0.8405, 0.3541, 0.945], ["O", 0.1274, 0.0308, 0.7011], ["Al", 0.0879, 0.6369, 0.9383], ["Al", 0.3965, 0.1657, 0.7279], ["N", 0.1537, 0.5422, 0.913], ["Al", 0.8615, 0.7976, 0.8789], ["Al", 0.8587, 0.5048, 0.6649], ["N", 0.0258, 0.7238, 0.7905], ["O", 0.9336, 0.1558, 0.8079], ["N", 0.6752, 0.3084, 0.8585], ["O", 0.9958, 0.9929, 0.6505], ["O", 0.3617, 0.5667, 0.7503], ["Al", 0.5001, 0.1457, 0.8638], ["N", 0.153, 0.3729, 0.7832], ["O", 0.5033, 0.3223, 0.7058], ["Al", 0.4463, 0.4426, 0.8928], ["Al", 0.7434, 0.2382, 0.6725], ["Al", 0.868, 0.5466, 0.7792], ["O", 0.5181, 0.1124, 0.7437], ["O", 0.813, 0.9247, 0.8654], ["N", 0.6444, 0.7962, 0.6516], ["Al", 0.729, 0.4587, 0.8859], ["N", 0.483, 0.9812, 0.6508], ["Al", 0.0615, 0.5922, 0.819], ["Al", 0.9402, 0.1169, 0.8758], ["N", 0.587, 0.2064, 0.7986], ["Al", 0.2645, 0.5033, 0.9369], ["Hf", 0.3466, 0.1303, 0.7948], ["N", 0.2483, 0.0727, 0.7549], ["O", 0.8566, 0.7085, 0.9627], ["O", 0.1786, 0.8834, 0.6498], ["O", 0.1374, 0.0006, 0.8124], ["Al", 0.5409, 0.3529, 0.9455], ["O", 0.8294, 0.1815, 0.9578], ["Al", 0.6699, 0.2413, 0.7619], ["N", 0.6656, 0.8343, 0.9576], ["O", 0.8296, 0.8152, 0.9171], ["N", 0.0198, 0.227, 0.6997], ["N", 0.8355, 0.2335, 0.752], ["Al", 0.8877, 0.4075, 0.7316], ["Al", 0.6529, 0.6502, 0.6682], ["O", 0.9313, 0.8162, 0.7207], ["O", 0.0866, 0.1363, 0.8554], ["Al", 0.6055, 0.4784, 0.7351], ["O", 0.6799, 0.3341, 0.9601], ["Al", 0.0049, 0.8349, 0.9396], ["O", 0.3166, 0.2934, 0.8075], ["Hf", 0.1488, 0.2913, 0.8242], ["O", 0.47, 0.9536, 0.9575], ["Al", 0.0702, 0.986, 0.7386], ["O", 0.0008, 0.7007, 0.915], ["O", 0.1546, 0.9829, 0.922], ["Hf", 0.1964, 0.1848, 0.9328], ["O", 0.9514, 0.2856, 0.8667], ["O", 0.4929, 0.1234, 0.9014], ["O", 0.161, 0.3447, 0.6497], ["O", 0.492, 0.5729, 0.8018], ["O", 0.3501, 0.6629, 0.9594], ["Al", 0.7186, 0.3616, 0.82], ["O", 0.456, 0.3664, 0.7573], ["O", 0.7582, 0.0838, 0.8951], ["O", 0.0433, 0.8714, 0.8668], ["O", 0.3041, 0.278, 0.8992], ["Al", 0.0963, 0.7553, 0.8818], ["O", 0.5245, 0.4888, 0.6513], ["N", 0.9075, 0.4262, 0.8038], ["O", 0.59, 0.4326, 0.9103], ["Al", 0.4364, 0.9474, 0.7255], ["O", 0.2171, 0.6505, 0.7961], ["Al", 0.9846, 0.8635, 0.7966], ["O", 0.3655, 0.0218, 0.7015], ["Hf", 0.8411, 0.0226, 0.9388], ["O", 0.5139, 0.4955, 0.8588], ["Al", 0.3615, 0.4299, 0.7771], ["O", 0.6941, 0.1115, 0.7003], ["Al", 0.7574, 0.7802, 0.7294], ["Al", 0.4336, 0.562, 0.8381], ["Al", 0.1703, 0.6712, 0.7182], ["Al", 0.3457, 0.0162, 0.6636], ["O", 0.365, 0.945, 0.7974], ["Al", 0.1984, 0.5365, 0.7663], ["Al", 0.0162, 0.4574, 0.8854], ["O", 0.2514, 0.4696, 0.8455], ["Hf", 0.0117, 0.8273, 0.6792], ["Al", 0.675, 0.6417, 0.7971], ["N", 0.1989, 0.3421, 0.9569], ["O", 0.4873, 0.8322, 0.7092], ["O", 0.5572, 0.0247, 0.8481], ["O", 0.5668, 0.5219, 0.9602], ["N", 0.8428, 0.392, 0.9054], ["N", 0.6777, 0.3425, 0.6529], ["N", 0.0928, 0.6116, 0.8589], ["Al", 0.9532, 0.2983, 0.7843], ["O", 0.9896, 0.9984, 0.9605], ["O", 0.7028, 0.6575, 0.7591], ["Al", 0.1637, 0.0317, 0.8503], ["O", 0.0751, 0.7019, 0.6928], ["Hf", 0.125, 0.1624, 0.6722], ["O", 0.789, 0.1364, 0.6494], ["O", 0.1517, 0.8081, 0.9592], ["N", 0.9878, 0.4955, 0.9621], ["O", 0.3969, 0.5573, 0.909], ["Al", 0.221, 0.8008, 0.7803], ["Al", 0.7054, 0.6939, 0.9463], ["N", 0.6007, 0.6304, 0.7079], ["N", 0.0642, 0.5318, 0.7426], ["Hf", 0.0784, 0.4184, 0.6815], ["Hf", 0.3043, 0.6742, 0.8834], ["O", 0.9997, 0.1194, 0.9111], ["N", 0.2778, 0.8344, 0.8961], ["O", 0.3455, 0.1081, 0.8462], ["O", 0.26, 0.5887, 0.698], ["N", 0.34, 0.1811, 0.6538], ["O", 0.8044, 0.6257, 0.8717], ["O", 0.0048, 0.5035, 0.6467], ["O", 0.8085, 0.8165, 0.8093], ["O", 0.6561, 0.96, 0.7968], ["Hf", 0.6181, 0.9052, 0.87], ["Al", 0.5095, 0.3307, 0.6668], ["Hf", 0.6148, 0.9389, 0.6731], ["Al", 0.4983, 0.8158, 0.945], ["N", 0.8337, 0.6616, 0.657], ["Al", 0.8456, 0.1275, 0.7207], ["O", 0.5145, 0.8293, 0.9064], ["O", 0.7328, 0.5235, 0.8061], ["N", 0.8806, 0.3932, 0.6923], ["Al", 0.8235, 0.982, 0.7944], ["N", 0.3739, 0.1882, 0.9547], ["N", 0.7475, 0.4332, 0.7481], ["O", 0.2824, 0.8097, 0.743]]}, "structure_after_r2scan": {"lattice_angstrom": [[9.567, 5.524, 0.0], [-9.567, 5.524, 0.0], [0.0, 0.0, 45.987]], "sites_fractional": [["Ga", 0.9991, 0.4983, 0.6082], ["Ga", 0.1668, 0.8396, 0.6102], ["Ga", 0.9941, 0.9963, 0.6097], ["Ga", 0.1619, 0.3349, 0.6105], ["Ga", 0.3363, 0.6709, 0.604], ["Ga", 0.3308, 0.1693, 0.612], ["Ga", 0.5016, 0.4976, 0.6105], ["Ga", 0.6641, 0.8269, 0.6119], ["Ga", 0.4969, 0.999, 0.6106], ["Ga", 0.6634, 0.3298, 0.6111], ["Ga", 0.8309, 0.6647, 0.6131], ["Ga", 0.8237, 0.1597, 0.6103], ["N", 0.1679, 0.6705, 0.5965], ["N", 0.3316, 0.0031, 0.5958], ["N", 0.1626, 0.1674, 0.5971], ["N", 0.3333, 0.5001, 0.5973], ["N", 0.5026, 0.8347, 0.5952], ["N", 0.4977, 0.332, 0.596], ["N", 0.6666, 0.663, 0.5964], ["N", 0.8285, 0.9958, 0.5964], ["N", 0.6622, 0.1653, 0.5955], ["N", 0.8315, 0.5004, 0.5966], ["N", 0.9955, 0.8298, 0.5968], ["N", 0.9945, 0.3285, 0.5961], ["Ga", 0.1659, 0.6679, 0.5531], ["Ga", 0.3338, 0.0013, 0.554], ["Ga", 0.1666, 0.1664, 0.5543], ["Ga", 0.3338, 0.4986, 0.5534], ["Ga", 0.5025, 0.8357, 0.553], ["Ga", 0.4999, 0.3325, 0.554], ["Ga", 0.6675, 0.6665, 0.5543], ["Ga", 0.8325, 0.9995, 0.5541], ["Ga", 0.666, 0.167, 0.5538], ["Ga", 0.8317, 0.5003, 0.5542], ["Ga", 0.9985, 0.8321, 0.5541], ["Ga", 0.9986, 0.3316, 0.5537], ["N", 0.0, 0.5, 0.5397], ["N", 0.1667, 0.8333, 0.5397], ["N", 0.0, 0.0, 0.5397], ["N", 0.1667, 0.3333, 0.5397], ["N", 0.3333, 0.6667, 0.5397], ["N", 0.3333, 0.1667, 0.5397], ["N", 0.5, 0.5, 0.5397], ["N", 0.6667, 0.8333, 0.5397], ["N", 0.5, 0.0, 0.5397], ["N", 0.6667, 0.3333, 0.5397], ["N", 0.8333, 0.6667, 0.5397], ["N", 0.8333, 0.1667, 0.5397], ["Ga", 0.0, 0.5, 0.4972], ["Ga", 0.1667, 0.8333, 0.4972], ["Ga", 0.0, 0.0, 0.4972], ["Ga", 0.1667, 0.3333, 0.4972], ["Ga", 0.3333, 0.6667, 0.4972], ["Ga", 0.3333, 0.1667, 0.4972], ["Ga", 0.5, 0.5, 0.4972], ["Ga", 0.6667, 0.8333, 0.4972], ["Ga", 0.5, 0.0, 0.4972], ["Ga", 0.6667, 0.3333, 0.4972], ["Ga", 0.8333, 0.6667, 0.4972], ["Ga", 0.8333, 0.1667, 0.4972], ["N", 0.1667, 0.6667, 0.4833], ["N", 0.3333, 1.0, 0.4833], ["N", 0.1667, 0.1667, 0.4833], ["N", 0.3333, 0.5, 0.4833], ["N", 0.5, 0.8333, 0.4833], ["N", 0.5, 0.3333, 0.4833], ["N", 0.6667, 0.6667, 0.4833], ["N", 0.8333, 1.0, 0.4833], ["N", 0.6667, 0.1667, 0.4833], ["N", 0.8333, 0.5, 0.4833], ["N", 0.0, 0.8333, 0.4833], ["N", 1.0, 0.3333, 0.4833], ["Ga", 0.1667, 0.6667, 0.4407], ["Ga", 0.3333, 1.0, 0.4407], ["Ga", 0.1667, 0.1667, 0.4407], ["Ga", 0.3333, 0.5, 0.4407], ["Ga", 0.5, 0.8333, 0.4407], ["Ga", 0.5, 0.3333, 0.4407], ["Ga", 0.6667, 0.6667, 0.4407], ["Ga", 0.8333, 1.0, 0.4407], ["Ga", 0.6667, 0.1667, 0.4407], ["Ga", 0.8333, 0.5, 0.4407], ["Ga", 0.0, 0.8333, 0.4407], ["Ga", 1.0, 0.3333, 0.4407], ["N", 0.0, 0.5, 0.4268], ["N", 0.1667, 0.8333, 0.4268], ["N", 0.0, 0.0, 0.4268], ["N", 0.1667, 0.3333, 0.4268], ["N", 0.3333, 0.6667, 0.4268], ["N", 0.3333, 0.1667, 0.4268], ["N", 0.5, 0.5, 0.4268], ["N", 0.6667, 0.8333, 0.4268], ["N", 0.5, 0.0, 0.4268], ["N", 0.6667, 0.3333, 0.4268], ["N", 0.8333, 0.6667, 0.4268], ["N", 0.8333, 0.1667, 0.4268], ["Ga", 0.0, 0.5, 0.3842], ["Ga", 0.1667, 0.8333, 0.3842], ["Ga", 0.0, 0.0, 0.3842], ["Ga", 0.1667, 0.3333, 0.3842], ["Ga", 0.3333, 0.6667, 0.3842], ["Ga", 0.3333, 0.1667, 0.3842], ["Ga", 0.5, 0.5, 0.3842], ["Ga", 0.6667, 0.8333, 0.3842], ["Ga", 0.5, 0.0, 0.3842], ["Ga", 0.6667, 0.3333, 0.3842], ["Ga", 0.8333, 0.6667, 0.3842], ["Ga", 0.8333, 0.1667, 0.3842], ["N", 0.1667, 0.6667, 0.3703], ["N", 0.3333, 1.0, 0.3703], ["N", 0.1667, 0.1667, 0.3703], ["N", 0.3333, 0.5, 0.3703], ["N", 0.5, 0.8333, 0.3703], ["N", 0.5, 0.3333, 0.3703], ["N", 0.6667, 0.6667, 0.3703], ["N", 0.8333, 1.0, 0.3703], ["N", 0.6667, 0.1667, 0.3703], ["N", 0.8333, 0.5, 0.3703], ["N", 0.0, 0.8333, 0.3703], ["N", 1.0, 0.3333, 0.3703], ["H", 0.3333, 1.0, 0.3481], ["H", 0.1667, 0.1667, 0.3481], ["H", 0.3333, 0.5, 0.3481], ["H", 0.5, 0.8333, 0.3481], ["H", 0.6667, 0.6667, 0.3481], ["H", 0.6667, 0.1667, 0.3481], ["H", 0.8333, 0.5, 0.3481], ["H", 0.0, 0.8333, 0.3481], ["H", 1.0, 0.3333, 0.3481], ["Ga", 0.0013, 0.4989, 0.0007], ["Ga", 0.1677, 0.8285, 0.9998], ["Ga", 0.0025, 0.0015, 0.0017], ["Ga", 0.1709, 0.3344, 0.9969], ["Ga", 0.3338, 0.6629, 0.0007], ["Ga", 0.339, 0.1692, 0.9962], ["Ga", 0.5077, 0.5041, 0.0003], ["Ga", 0.6677, 0.8347, 0.0002], ["Ga", 0.4967, 0.9961, 0.9983], ["Ga", 0.6708, 0.3352, 0.0012], ["Ga", 0.8396, 0.6685, 0.0023], ["Ga", 0.8365, 0.172, 0.0002], ["N", 0.1704, 0.666, 0.0145], ["N", 0.3337, 0.9999, 0.0124], ["N", 0.1719, 0.1677, 0.0129], ["N", 0.3388, 0.5, 0.0136], ["N", 0.5001, 0.8332, 0.0136], ["N", 0.5027, 0.3344, 0.0135], ["N", 0.6717, 0.6712, 0.0146], ["N", 0.8342, 0.0029, 0.0136], ["N", 0.6648, 0.1633, 0.013], ["N", 0.8335, 0.5006, 0.0155], ["N", 0.0062, 0.8364, 0.0147], ["N", 0.0041, 0.3316, 0.0142], ["Ga", 0.1672, 0.6667, 0.0566], ["Ga", 0.3333, 0.0006, 0.0554], ["Ga", 0.1686, 0.168, 0.0555], ["Ga", 0.3336, 0.4994, 0.056], ["Ga", 0.4997, 0.8335, 0.0562], ["Ga", 0.4996, 0.3331, 0.056], ["Ga", 0.6669, 0.6671, 0.0567], ["Ga", 0.8333, 0.0006, 0.0564], ["Ga", 0.666, 0.1656, 0.0561], ["Ga", 0.8333, 0.5, 0.0571], ["Ga", 0.0014, 0.834, 0.0569], ["Ga", 0.0013, 0.333, 0.0562], ["N", 0.0, 0.5, 0.0704], ["N", 0.1667, 0.8333, 0.0704], ["N", 0.0, 0.0, 0.0704], ["N", 0.1667, 0.3333, 0.0704], ["N", 0.3333, 0.6667, 0.0704], ["N", 0.3333, 0.1667, 0.0704], ["N", 0.5, 0.5, 0.0704], ["N", 0.6667, 0.8333, 0.0704], ["N", 0.5, 0.0, 0.0704], ["N", 0.6667, 0.3333, 0.0704], ["N", 0.8333, 0.6667, 0.0704], ["N", 0.8333, 0.1667, 0.0704], ["Ga", 0.0, 0.5, 0.113], ["Ga", 0.1667, 0.8333, 0.113], ["Ga", 0.0, 0.0, 0.113], ["Ga", 0.1667, 0.3333, 0.113], ["Ga", 0.3333, 0.6667, 0.113], ["Ga", 0.3333, 0.1667, 0.113], ["Ga", 0.5, 0.5, 0.113], ["Ga", 0.6667, 0.8333, 0.113], ["Ga", 0.5, 0.0, 0.113], ["Ga", 0.6667, 0.3333, 0.113], ["Ga", 0.8333, 0.6667, 0.113], ["Ga", 0.8333, 0.1667, 0.113], ["N", 0.1667, 0.6667, 0.1269], ["N", 0.3333, 1.0, 0.1269], ["N", 0.1667, 0.1667, 0.1269], ["N", 0.3333, 0.5, 0.1269], ["N", 0.5, 0.8333, 0.1269], ["N", 0.5, 0.3333, 0.1269], ["N", 0.6667, 0.6667, 0.1269], ["N", 0.8333, 1.0, 0.1269], ["N", 0.6667, 0.1667, 0.1269], ["N", 0.8333, 0.5, 0.1269], ["N", 0.0, 0.8333, 0.1269], ["N", 1.0, 0.3333, 0.1269], ["Ga", 0.1667, 0.6667, 0.1694], ["Ga", 0.3333, 1.0, 0.1694], ["Ga", 0.1667, 0.1667, 0.1694], ["Ga", 0.3333, 0.5, 0.1694], ["Ga", 0.5, 0.8333, 0.1694], ["Ga", 0.5, 0.3333, 0.1694], ["Ga", 0.6667, 0.6667, 0.1694], ["Ga", 0.8333, 1.0, 0.1694], ["Ga", 0.6667, 0.1667, 0.1694], ["Ga", 0.8333, 0.5, 0.1694], ["Ga", 0.0, 0.8333, 0.1694], ["Ga", 1.0, 0.3333, 0.1694], ["N", 0.0, 0.5, 0.1833], ["N", 0.1667, 0.8333, 0.1833], ["N", 0.0, 0.0, 0.1833], ["N", 0.1667, 0.3333, 0.1833], ["N", 0.3333, 0.6667, 0.1833], ["N", 0.3333, 0.1667, 0.1833], ["N", 0.5, 0.5, 0.1833], ["N", 0.6667, 0.8333, 0.1833], ["N", 0.5, 0.0, 0.1833], ["N", 0.6667, 0.3333, 0.1833], ["N", 0.8333, 0.6667, 0.1833], ["N", 0.8333, 0.1667, 0.1833], ["Ga", 0.0, 0.5, 0.2259], ["Ga", 0.1667, 0.8333, 0.2259], ["Ga", 0.0, 0.0, 0.2259], ["Ga", 0.1667, 0.3333, 0.2259], ["Ga", 0.3333, 0.6667, 0.2259], ["Ga", 0.3333, 0.1667, 0.2259], ["Ga", 0.5, 0.5, 0.2259], ["Ga", 0.6667, 0.8333, 0.2259], ["Ga", 0.5, 0.0, 0.2259], ["Ga", 0.6667, 0.3333, 0.2259], ["Ga", 0.8333, 0.6667, 0.2259], ["Ga", 0.8333, 0.1667, 0.2259], ["N", 0.1667, 0.6667, 0.2398], ["N", 0.3333, 1.0, 0.2398], ["N", 0.1667, 0.1667, 0.2398], ["N", 0.3333, 0.5, 0.2398], ["N", 0.5, 0.8333, 0.2398], ["N", 0.5, 0.3333, 0.2398], ["N", 0.6667, 0.6667, 0.2398], ["N", 0.8333, 1.0, 0.2398], ["N", 0.6667, 0.1667, 0.2398], ["N", 0.8333, 0.5, 0.2398], ["N", 0.0, 0.8333, 0.2398], ["N", 1.0, 0.3333, 0.2398], ["H", 0.3333, 1.0, 0.262], ["H", 0.1667, 0.1667, 0.262], ["H", 0.3333, 0.5, 0.262], ["H", 0.5, 0.8333, 0.262], ["H", 0.6667, 0.6667, 0.262], ["H", 0.6667, 0.1667, 0.262], ["H", 0.8333, 0.5, 0.262], ["H", 0.0, 0.8333, 0.262], ["H", 1.0, 0.3333, 0.262], ["Al", 0.769, 0.2411, 0.8802], ["Al", 0.4311, 0.6441, 0.7155], ["O", 0.4673, 0.7237, 0.8518], ["O", 0.9423, 0.9613, 0.7684], ["O", 0.7682, 0.9407, 0.7226], ["Hf", 0.3408, 0.9886, 0.9271], ["Al", 0.5367, 0.0177, 0.8077], ["Al", 0.8345, 0.3492, 0.9444], ["O", 0.1206, 0.0303, 0.7013], ["Al", 0.081, 0.631, 0.938], ["Al", 0.3861, 0.1617, 0.7277], ["N", 0.1478, 0.5393, 0.9126], ["Al", 0.8555, 0.7948, 0.8787], ["Al", 0.8506, 0.4999, 0.6648], ["N", 0.0147, 0.7189, 0.7893], ["O", 0.9213, 0.1504, 0.8082], ["N", 0.6676, 0.3047, 0.8585], ["O", 0.9907, 0.9913, 0.6504], ["O", 0.3556, 0.5596, 0.7496], ["Al", 0.4921, 0.1419, 0.8634], ["N", 0.1404, 0.3673, 0.7831], ["O", 0.4945, 0.3188, 0.7058], ["Al", 0.4399, 0.4379, 0.8926], ["Al", 0.7348, 0.233, 0.6725], ["Al", 0.8519, 0.5441, 0.7798], ["O", 0.5089, 0.1098, 0.7437], ["O", 0.8053, 0.9201, 0.8657], ["N", 0.6398, 0.7943, 0.6519], ["Al", 0.7219, 0.4548, 0.8856], ["N", 0.475, 0.9761, 0.6509], ["Al", 0.0527, 0.5857, 0.8181], ["Al", 0.9331, 0.1137, 0.8753], ["N", 0.5772, 0.2014, 0.7987], ["Al", 0.259, 0.4998, 0.9364], ["Hf", 0.3385, 0.1271, 0.7943], ["N", 0.2383, 0.0695, 0.7549], ["O", 0.8534, 0.7077, 0.9628], ["O", 0.1725, 0.8815, 0.6496], ["O", 0.1284, 0.9944, 0.8121], ["Al", 0.5363, 0.3493, 0.9453], ["O", 0.8245, 0.176, 0.9577], ["Al", 0.6607, 0.2381, 0.7619], ["N", 0.6613, 0.8308, 0.9578], ["O", 0.8265, 0.813, 0.9172], ["N", 0.0086, 0.2212, 0.7002], ["N", 0.8251, 0.2298, 0.7522], ["Al", 0.8791, 0.4038, 0.7316], ["Al", 0.6477, 0.6476, 0.6682], ["O", 0.9241, 0.8139, 0.7206], ["O", 0.078, 0.132, 0.8547], ["Al", 0.5972, 0.4742, 0.7349], ["O", 0.6755, 0.3306, 0.9601], ["Al", 0.0006, 0.8299, 0.9392], ["O", 0.3067, 0.2894, 0.8072], ["Hf", 0.1393, 0.2884, 0.8238], ["O", 0.4648, 0.9495, 0.9574], ["Al", 0.0611, 0.9836, 0.7384], ["O", 0.9973, 0.6975, 0.9148], ["O", 0.15, 0.9791, 0.9226], ["Hf", 0.1913, 0.1817, 0.9328], ["O", 0.9465, 0.2835, 0.8664], ["O", 0.4852, 0.1203, 0.901], ["O", 0.155, 0.344, 0.651], ["O", 0.4826, 0.5689, 0.8017], ["O", 0.3462, 0.6593, 0.9592], ["Al", 0.7083, 0.3571, 0.82], ["O", 0.4484, 0.3612, 0.7574], ["O", 0.7527, 0.082, 0.8944], ["O", 0.0375, 0.8689, 0.8672], ["O", 0.2971, 0.2742, 0.8993], ["Al", 0.0917, 0.7525, 0.8813], ["O", 0.5194, 0.4863, 0.6512], ["N", 0.8962, 0.4225, 0.8033], ["O", 0.583, 0.4278, 0.9102], ["Al", 0.4296, 0.9452, 0.7257], ["O", 0.2014, 0.6411, 0.7935], ["Al", 0.9756, 0.8601, 0.796], ["O", 0.3567, 0.017, 0.7016], ["Hf", 0.8366, 0.0182, 0.9381], ["O", 0.5039, 0.4866, 0.8584], ["Al", 0.3541, 0.4256, 0.7771], ["O", 0.6846, 0.107, 0.7004], ["Al", 0.7502, 0.7764, 0.7295], ["Al", 0.426, 0.5564, 0.838], ["Al", 0.1742, 0.6725, 0.716], ["Al", 0.3387, 0.0131, 0.6637], ["O", 0.3538, 0.9381, 0.7972], ["Al", 0.1889, 0.5269, 0.7639], ["Al", 0.0105, 0.4551, 0.8848], ["O", 0.2441, 0.4669, 0.8453], ["Hf", 0.0059, 0.8258, 0.6791], ["Al", 0.6652, 0.6393, 0.7971], ["N", 0.1958, 0.3398, 0.9569], ["O", 0.4844, 0.832, 0.7101], ["O", 0.5473, 0.0199, 0.8478], ["O", 0.5654, 0.5194, 0.9604], ["N", 0.8371, 0.3893, 0.905], ["N", 0.6701, 0.3381, 0.6528], ["N", 0.0869, 0.6088, 0.8583], ["Al", 0.9407, 0.2923, 0.7846], ["O", 0.9854, 0.9994, 0.9607], ["O", 0.6956, 0.6539, 0.7593], ["Al", 0.1557, 0.028, 0.8498], ["O", 0.072, 0.7042, 0.6928], ["Hf", 0.1166, 0.1616, 0.6725], ["O", 0.7806, 0.1311, 0.6494], ["O", 0.1461, 0.8021, 0.9592], ["N", 0.9819, 0.4893, 0.9619], ["O", 0.391, 0.5532, 0.9086], ["Al", 0.2101, 0.7959, 0.7794], ["Al", 0.7019, 0.6914, 0.9462], ["N", 0.5959, 0.6269, 0.7079], ["N", 0.0673, 0.5125, 0.7355], ["Hf", 0.0684, 0.4172, 0.6847], ["Hf", 0.2983, 0.6699, 0.8826], ["O", 0.9942, 0.1149, 0.9105], ["N", 0.2734, 0.8307, 0.8955], ["O", 0.3374, 0.1045, 0.8459], ["O", 0.2671, 0.5945, 0.6958], ["N", 0.3345, 0.1779, 0.6537], ["O", 0.7956, 0.6225, 0.872], ["O", 0.9992, 0.5006, 0.6475], ["O", 0.7996, 0.8135, 0.8091], ["O", 0.6448, 0.9541, 0.796], ["Hf", 0.6111, 0.9031, 0.8697], ["Al", 0.5027, 0.3275, 0.6668], ["Hf", 0.6071, 0.935, 0.6732], ["Al", 0.4941, 0.8123, 0.9447], ["N", 0.8279, 0.658, 0.6571], ["Al", 0.8348, 0.1224, 0.7212], ["O", 0.5113, 0.8273, 0.9063], ["O", 0.7197, 0.519, 0.8066], ["N", 0.8671, 0.3875, 0.6925], ["Al", 0.8127, 0.9777, 0.7941], ["N", 0.3698, 0.1853, 0.9549], ["N", 0.7407, 0.4315, 0.7482], ["O", 0.2742, 0.8047, 0.7425]]}, "definitions": "The barrier for holes is the channel's valence edge less the insulator's, and that for electrons is the insulator's conduction edge less the channel's. By our own rule, the glass's valence edge passes over one filled level for every 20 anions, which in oxides usually puts it 0.2 to 0.7 eV under the highest, and with nitrogen can put it further. Its conduction edge passes over up to as many empty levels that are spread over fewer than ten atoms.", "run_times": ["r²SCAN and HSE06 on the channel's crystal (4 atoms): 11 s on 16 vCPUs (Intel Xeon).", "melt, quench and vibrations of the glass with PET-MAD, 6 runs (122 atoms): 2,250 to 2,827 s each on 4 vCPUs (AMD EPYC).", "r²SCAN relaxation of the glass in the DFT code, 6 runs (122 atoms): 107 to 563 s each on 16 vCPUs (AMD EPYC, Intel Xeon).", "levels of the glass in the DFT code, once with HSE06 and twice with dielectric-dependent PBE0, 6 runs (122 atoms): 237 to 898 s each on 16 vCPUs (AMD EPYC, Intel Xeon).", "melt and quench of the insulator on the channel with PET-MAD, 10 runs (305 atoms): 1,563 to 2,465 s each on 16 vCPUs (AMD EPYC).", "r²SCAN relaxation of the stack in the DFT code, 10 runs (395 atoms): 376 to 1,058 s each on 16 vCPUs (AMD EPYC, Intel Xeon)."]}